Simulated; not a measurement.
{"formula": "SiC", "space_group": "P3m1", "property": "refractive index and optical absorption", "method": {"name": "r²SCAN by independent particles, moved to HSE06's gap, without excitons, local fields, phonons or spin–orbit coupling", "program": "our DFT code", "known_error": "In our tests on 54 crystals with direct gaps over 1.2 eV, it missed the refractive index measured below the gap by 3% on average, while Abbe numbers were about a quarter too high, and absorption near the edge was often only half the measured."}, "notes": ["The onsets share the error of HSE06's gap. In our tests on 150 semiconductors to which it gave 1 to 4 eV, HSE06 missed the measured gap by 0.3 eV on average, and was up to about 1 eV too narrow in ionic ones.", "Coordinates of k are in the reciprocal axes of the conventional cell.", "The remaining notes are on the crystal's structure and ground state.", "The gap in r²SCAN is typically 20 to 30% too narrow, by our tests."], "caution": "The crystal's structure or ground state is in some doubt; see the notes after the results.", "structure": {"cell": {"a": 3.078, "c": 47.85}, "sites": [["Si", "1a", 0, 0, 0], ["Si", "1a", 0, 0, 0.1053], ["Si", "1a", 0, 0, 0.2106], ["Si", "1a", 0, 0, 0.3159], ["Si", "1a", 0, 0, 0.5264], ["Si", "1a", 0, 0, 0.6842], ["Si", "1a", 0, 0, 0.8947], ["Si", "1b", "1/3", "2/3", 0.0527], ["Si", "1b", "1/3", "2/3", 0.2632], ["Si", "1b", "1/3", "2/3", 0.4211], ["Si", "1b", "1/3", "2/3", 0.6316], ["Si", "1b", "1/3", "2/3", 0.7368], ["Si", "1b", "1/3", "2/3", 0.8421], ["Si", "1c", "2/3", "1/3", 0.1579], ["Si", "1c", "2/3", "1/3", 0.3684], ["Si", "1c", "2/3", "1/3", 0.4737], ["Si", "1c", "2/3", "1/3", 0.579], ["Si", "1c", "2/3", "1/3", 0.7895], ["Si", "1c", "2/3", "1/3", 0.9474], ["C", "1a", 0, 0, 0.0395], ["C", "1a", 0, 0, 0.1447], ["C", "1a", 0, 0, 0.25], ["C", "1a", 0, 0, 0.3553], ["C", "1a", 0, 0, 0.5659], ["C", "1a", 0, 0, 0.7238], ["C", "1a", 0, 0, 0.9342], ["C", "1b", "1/3", "2/3", 0.0922], ["C", "1b", "1/3", "2/3", 0.3028], ["C", "1b", "1/3", "2/3", 0.4607], ["C", "1b", "1/3", "2/3", 0.671], ["C", "1b", "1/3", "2/3", 0.7763], ["C", "1b", "1/3", "2/3", 0.8816], ["C", "1c", "2/3", "1/3", 0.1975], ["C", "1c", "2/3", "1/3", 0.4079], ["C", "1c", "2/3", "1/3", 0.5132], ["C", "1c", "2/3", "1/3", 0.6185], ["C", "1c", "2/3", "1/3", 0.8291], ["C", "1c", "2/3", "1/3", 0.987]], "relaxed_in": "r²SCAN", "starting_structure": "a measured one from the Crystallography Open Database"}, "values": {"refractive_index_at_long_wavelengths": 2.5, "electronic_permittivity": 6.25, "refractive_index_at_589_nm": 2.57, "refractive_index_at_589_nm_by_polarisation": {"across c": 2.55, "along c": 2.6}, "birefringence_at_long_wavelengths": 0.039, "birefringence_at_589_nm": 0.046, "abbe_number": 31, "onset_of_direct_absorption_at_1_per_μm_eV": 4.78, "onset_above_band_gap_eV": 1.91, "onset_of_direct_absorption_at_10_per_μm_eV": 5.34, "direct_absorption_at_589_nm_per_μm": 0, "efficiency_of_an_ideal_solar_cell_0.5_μm_thick_by_direct_absorption_percent": 0.0}, "measured": ["Measured on SiC (phase not stated): electronic permittivity 6.7 (approximate).", "Measured on SiC (zincblende, F-43m): electronic permittivity 6.48.", "Measured on SiC (3C, F-43m): electronic permittivity 6.52.", "Measured on SiC (phase not stated): refractive index 2.68 (average index).", "Measured on SiC (phase not stated): refractive index 2.654 (single crystal, at 589 nm, in the basal plane, 298 K).", "Measured on SiC (6H, P63mc): refractive index 2.68 (at 620 nm, along c, 293 K).", "Measured on SiC (moissanite, P63mc): refractive index 2.69 (single crystal).", "Measured on SiC (phase not stated): refractive index 2.7305 (at 435.8 nm, in the basal plane, uniaxial polytype, not named).", "Measured on SiC (moissanite, hexagonal, Z = 6, P63mc): refractive index 2.697 (at 589 nm, along c).", "Measured on SiC (α, P63mc): refractive index 2.68.", "Measured on SiC (phase not stated): refractive index 2.6689 (single crystal, at 532.1 nm, in the basal plane).", "Measured on SiC (hexagonal, P63mc): refractive index 2.69 (at 589 nm, along c, 298 K).", "Measured on SiC (moissanite, P63mc): size of the birefringence 0.043 (synthetic).", "Measured on SiC (phase not stated): size of the birefringence 0.043 (single crystal, at 589 nm)."], "ground_state": {"method": "r²SCAN", "program": "our DFT code", "energy_above_hull_meV_per_atom": 0, "magnetic_order": "none"}, "notes_on_the_results": {"notes": ["Every transition is moved up by 0.58 eV, which makes the least direct gap 4.10 eV, as in HSE06. The band gap in HSE06 is 2.87 eV, and without phonons nothing is absorbed between the two.", "The transition across r²SCAN's least direct gap, at a point near k = (0.5, 0, 0.27), is forbidden or nearly so: its Kane energy 2|p|²/m is under 0.01 eV. The first transition at that point whose mean Kane energy is 1 eV or more lies 0.89 eV higher.", "Direct absorption that is under 1 per μm, but can still matter in a thick piece, begins at the least direct gap of 4.10 eV.", "The polarisations' onsets lie close together: their spread, from where one reaches 1 per μm to where all do, is 0.02 eV.", "Up to 11 eV, the mean ε₂, smoothed, has a peak of 16 at 8.0 eV.", "Sunlight (AM1.5G) offers 2.6 mA/cm² above the band gap of 2.87 eV, of which a film 500 nm thick on a mirror, with no reflection at its front, absorbs 0.0 by direct transitions. With only the radiative loss of a perfect absorber with that gap, a film's efficiency would be 0.0%. With so indirect a gap a real film also absorbs with a phonon's help, as silicon does, and could be far more efficient.", "The remaining notes are on the crystal's structure and ground state.", "Another structure of this formula is level with the crystal within the error of its estimate. The estimate rests on a stored DFT result in VASP's r²SCAN, shifted by a fit to the scale of our DFT code's r²SCAN. Only the shift depends on a structure that a learned potential relaxed."]}, "run_times": {"this_property": ["Our DFT code, HSE06 single point with band energies (38 atoms, 64 k-points, bands at 1 k-point): 78 s on 16 vCPUs (AMD EPYC).", "Our DFT code, r²SCAN single point with independent-particle optics, 2 runs (38 atoms, 81 k-points): 10 s (1 k-point for the optics, 59 empty bands) and 5.6 min (94 empty bands) on 16 vCPUs (AMD EPYC).", "Together these used 1.9 vCPU-hours."]}}